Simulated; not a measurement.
{"title": "Diffusion of Rh through RuTi, by Ru vacancies", "series": ["Guests in RuTi, on the Ru site", "Rh in intermetallic compounds, on a host atom's site"], "method": "Plane-wave PAW DFT in our DFT code, in a neutral periodic cell of the ideal crystal, of fixed size, at 0 K, with no zero-point energy or spin–orbit coupling. The learned potential PET-OMat-S 1.0 proposed starting structures, and gives none of the values. r²SCAN relaxed them with quicker settings: a 2×2×2 k-mesh, a smearing of 0.2 eV, coarser grids, larger cores for a host's late metals, and plane waves that fade out around 390 eV. r²SCAN's energies are single points at those structures, on a 5×5×5 mesh (interpolated from a coarser one) with that cutoff at 450 eV and a search for lower electronic and magnetic states, and are extrapolated from a smearing of 0.1 eV to none. PBEsol, RPBE and optB86b-vdW gave single points on the coarse mesh, with spin only where r²SCAN has moments and with those structures stretched to each one's own lattice, and take r²SCAN's correction for the mesh.", "search": "The potential found 5 forms and tried 30 paths between them. r²SCAN then made 6 relaxations, screened the saddles that could matter by single points, and made 2 climbing-image elastic bands, from bent starts. No saddle's vibrations were calculated. The search allows one vacancy, within 5.6 Å of the guest, and at most one host atom on a wrong site, so it leaves out clusters of vacancies. This is diffusion through the perfect lattice, while in a real film grain boundaries are often much faster.", "definitions": "The migration barrier is the highest saddle of the lowest path found on which the guest can travel without end, over the defect's lowest form. The pair has to travel as a whole, so the vacancy must also get round the guest, or leave it and come back. A binding energy is positive where the two attract. The activation energies are the highest saddle over the lone guest on its site, with and without the cost of making the vacancy, and hold at low temperature while few guests are paired. But where a vacancy costs less than the binding energy, most guests on these sites are paired in equilibrium, so the one with equilibrium vacancies counts from the pair, and equals the migration barrier. Clusters aren't allowed for. A guest that prefers another sort of site has to pay that difference too. A removed host atom goes to a reservoir at either of two limits. Each is where the host meets that pure element (hexagonal close-packed Ru; hexagonal close-packed Ti) or, if that comes first, where the other element's vacancies cost nothing. Each method has its own limits, which are named as in r²SCAN. These are outer bounds, which ignore antisites, the host's other compounds and any that the guest would form. A relaxation volume is by how much the defect would swell a free crystal, and directions are on the conventional cell's three axes.", "known_errors": "Against measurements, the main method's activation energies with equilibrium vacancies, taken at a pure element's chemical potential or midway between the two and not at these records' narrower limits, were 51% off on average (2.25 eV, and at worst 101% too high, for Mo in MoSi₂) for 10 cases in TiC, ZrC, NbC, NiAl, MoSi₂, TiSi₂, CoSi₂ and TiN, and 9 were too high. That misses our mark for the values. The other functionals erred alike. The cell's size and the search's limits explain a part. The rest, which wasn't tested, is probably that real samples are off stoichiometry, and diffuse by clusters of defects or along boundaries. So diffusion in a real film may be many decades faster. The barrier wasn't checked apart from the other terms. In tests, a final mesh 1.6 times as dense moved 9 barriers by 0.01 eV on average (0.4% of their size, and 0.03 eV at most), and 21 vacancies' formation energies by 0.03 eV on average (1.4% of their size, and 0.13 eV at most). Cells of twice the size moved 14 barriers by 0.09 eV on average (3.0% of their size, and 0.39 eV at most), and 12 vacancies' formation energies by 0.07 eV on average (2.3% of their size, and 0.29 eV at most). VASP in our DFT code's place moved 7 barriers by 0.01 eV on average (0.3% of their size, and 0.02 eV at most), and 4 vacancies' formation energies by 0.01 eV on average (0.3% of their size, and 0.02 eV at most). The search can miss a lower path or form. Of 53 routes that a test searched again, twice as hard and with other potentials, 4 ended with a saddle or a resting form over 0.1 eV lower, and 2 with one that much higher, by up to 23% of the barrier. Binding energies are less sure in proportion. The denser mesh moved 7 of them by 0.03 eV on average (9% of their size, and 0.06 eV at most), and the larger cells moved 10 by 0.04 eV (10%, and 0.14 eV at most).", "doubts": ["Some of these results are doubtful; see the notes after them."], "host": {"name": "RuTi", "structure": "CsCl type", "space_group": "Pm-3m (221)", "r²SCAN lattice constants, Å": [3.066, 3.066, 3.066], "r²SCAN bulk modulus, GPa": 229, "supercell": "108 sites, at least 13.01 Å from their images", "formation energy, eV per atom": {"r²SCAN": -0.85, "PBEsol": -0.75, "RPBE": -0.74, "optB86b-vdW": -0.76}, "r²SCAN mean Bader charges, e": {"Ru": -1.45, "Ti": 1.45}, "r²SCAN chemical potentials, in eV from the pure elements'": {"Ru-rich": {"Ru": 0.0, "Ti": -1.7}, "Ti-rich": {"Ru": -1.7, "Ti": 0.0}}}, "values": {"migration barrier, eV": {"r²SCAN": 4.31, "PBEsol": 4.19, "RPBE": 3.92, "optB86b-vdW": 4.05}, "vacancy's formation energy, eV": {"against pure Ru": {"r²SCAN": 2.89, "PBEsol": 2.72, "RPBE": 2.51, "optB86b-vdW": 2.67}, "Ru-rich": {"r²SCAN": 2.89, "PBEsol": 2.72, "RPBE": 2.51, "optB86b-vdW": 2.67}, "Ti-rich": {"r²SCAN": 1.19, "PBEsol": 1.21, "RPBE": 1.03, "optB86b-vdW": 1.14}}, "activation energy with equilibrium vacancies, eV": {"Ru-rich": {"r²SCAN": 7.06, "PBEsol": 6.83, "RPBE": 6.34, "optB86b-vdW": 6.65}, "Ti-rich": {"r²SCAN": 5.36, "PBEsol": 5.32, "RPBE": 4.86, "optB86b-vdW": 5.12}}, "binding energy of the lowest pair, eV": {"r²SCAN": 0.14, "PBEsol": 0.08, "RPBE": 0.09, "optB86b-vdW": 0.07}, "activation energy at a fixed concentration of vacancies, eV": {"r²SCAN": 4.17, "PBEsol": 4.11, "RPBE": 3.83, "optB86b-vdW": 3.98}, "r²SCAN binding energy of a pair 5.31 Å apart, partly with the quicker settings, eV": 0.05, "the path's highest hop that moves the guest": {"in which": "the guest moves 3.09 Å", "its top over the lowest pair, eV": {"r²SCAN": 4.13, "PBEsol": 4.02, "RPBE": 3.73, "optB86b-vdW": 3.86}}, "directions": "That barrier is for travel in all three dimensions.", "agreement": "r²SCAN, PBEsol, RPBE and optB86b-vdW put the migration barrier from 3.92 to 4.31 eV, a spread of 9% of r²SCAN's value."}, "rates": {"about": "Each is log₁₀ of a rate in s⁻¹, as ν exp(−E/kT) with that functional's energy. ν is 4.7 THz, the frequency in a sine-shaped well of the limiting hop's r²SCAN height, length and mass. That leaves out the entropy and the number of equivalent hops, which can add two or more decades, and an error of 0.1 eV is 0.75 decades at 400 °C.", "one pair's passages over the highest saddle": {"100 °C": {"r²SCAN": -45.6, "PBEsol": -43.9, "RPBE": -40.3, "optB86b-vdW": -42.0}, "400 °C": {"r²SCAN": -19.6, "PBEsol": -18.7, "RPBE": -16.7, "optB86b-vdW": -17.6}, "800 °C": {"r²SCAN": -7.6, "PBEsol": -7.0, "RPBE": -5.7, "optB86b-vdW": -6.3}}}, "the lowest form, in r²SCAN": {"form": "The guest is on a site of Ru, 0.01 Å from its centre. Empty site: Ru (3.1 Å from the guest).", "guest's nearest atoms' distances, Å": {"Ti": [2.66, 2.66, 2.66, 2.66, 2.66, 2.67, 2.67, 2.67], "Ru": [3.05, 3.05, 3.06, 3.06, 3.06]}, "guest's Bader charge, e": -1.7, "guest's Bader volume, Å³": 21.6, "guest's moment, μB": 0.0, "relaxation volume, Å³": -3.2, "atoms around the guest (x y z from it, Å)": "Ti -1.51 -1.51 1.60; Ti 1.51 -1.51 1.60; Ti -1.51 1.51 1.60; Ti 1.51 1.51 1.60; Ti -1.54 -1.54 -1.53; Ti 1.54 1.54 -1.53; Ti 1.54 -1.54 -1.53; Ti -1.54 1.55 -1.53; Ru 0.00 -3.05 0.01; Ru -3.05 0.00 0.01; Ru 0.00 3.06 0.01; Ru 3.06 0.00 0.01; Ru 0.00 0.00 -3.06"}, "the highest saddle, in r²SCAN": {"on a hop in which": "an atom of Ru moves 3.08 Å", "that atom's nearest atoms' distances, Å": {"Ti": [2.32, 2.32, 2.33, 2.33]}, "guest's nearest atoms' distances, Å": {"Ti": [2.64, 2.64, 2.67, 2.67, 2.68, 2.68, 2.7, 2.71], "Ru": [3.03, 3.03, 3.07, 3.07, 3.07]}, "guest's Bader charge, e": -1.58, "guest's Bader volume, Å³": 20.7, "guest's moment, μB": 0.0, "relaxation volume, Å³": 1.8, "atoms around the guest (x y z from it, Å)": "Ti -1.54 1.54 -1.50; Ti -1.54 -1.54 -1.50; Ti -1.47 1.50 1.64; Ti -1.47 -1.50 1.64; Ti 1.56 -1.55 -1.53; Ti 1.56 1.55 -1.53; Ti 1.55 1.64 1.49; Ti 1.55 -1.64 1.49; Ru 0.01 0.00 -3.03; Ru -3.03 0.00 0.06; Ru 3.07 0.00 0.02; Ru 0.01 3.07 0.04; Ru 0.01 -3.07 0.04; Ru 1.53 0.00 3.13"}, "path": {"about": "Energies here are r²SCAN's with the quicker settings, over form A, which is the lowest with the final ones. These hops can be repeated without end, and each round advances the guest by 1.77 Å along [1 -1 -1] on average.", "forms": {"A": {"energy, eV": 0.0, "form": "The guest is on a site of Ru, 0.01 Å from its centre. Empty site: Ru (3.1 Å from the guest)."}, "B": {"energy, eV": 0.08, "form": "The guest is on a site of Ru, 0.0 Å from its centre. Empty site: Ru (4.3 Å from the guest)."}}, "hops": [{"from": "A", "to": "B", "in which": "an atom of Ru moves 3.08 Å", "top, eV": 4.33}, {"from": "B", "to": "A", "in which": "an atom of Ru moves 3.08 Å", "top, eV": 4.33}, {"from": "A", "to": "A", "in which": "the guest moves 3.09 Å", "top, eV": 4.15}]}, "notes_on_the_results": {"doubts": ["A host atom's hop limits the path, and atoms can take wrong sites well under its top. Cycles with two host atoms on wrong sites weren't tried, so the barrier is an upper bound."]}, "run_times": ["r²SCAN relaxation of the perfect supercell, in our DFT code (108 atoms): 68 s on 16 vCPUs (AMD EPYC).", "r²SCAN single points at the full cutoff, on the fine mesh with a search for lower electronic states, and on the coarse mesh, in our DFT code, 2 runs (107 to 108 atoms): 961 to 1,206 s each on 16 vCPUs (AMD EPYC).", "single points in PBEsol, RPBE, optB86b-vdW, in our DFT code, 2 runs (107 to 108 atoms): 183 to 217 s each on 8 vCPUs (AMD EPYC).", "relaxations of a reference crystal or molecule in each functional, in our DFT code, 8 runs (1 to 2 atoms): 6 to 13 s each on 8 vCPUs (AMD EPYC).", "a search for forms and paths with the learned potential PET-OMat-S 1.0, which only proposes structures (107 atoms): 468 s on 8 vCPUs (AMD EPYC).", "a stretch of the search for the lowest path, which is many r²SCAN relaxations and elastic bands, in our DFT code (107 atoms): 69 s on one H100.", "r²SCAN single points at the full cutoff, on the fine mesh with a search for lower electronic states, and on the coarse mesh, in our DFT code, 5 runs (107 to 108 atoms): 45 to 55 s each on one H100.", "single points in PBEsol, RPBE, optB86b-vdW, in our DFT code, 2 runs (107 to 108 atoms): 11 to 41 s each on one H100.", "a search for single sites' forms with the learned potential PET-OMat-S 1.0, which only proposes structures, 2 runs (107 to 108 atoms): 38 to 382 s each on 4 vCPUs (AMD EPYC).", "r²SCAN relaxations of one site, in our DFT code, 2 runs (107 to 108 atoms): 60 to 312 s each on 8 vCPUs (AMD EPYC, AMD EPYC 9755)."]}